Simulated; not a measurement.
{"formula": "BaIrPd2In4", "space_group": "R-3m", "property": "optical response and colour of a metal", "method": {"name": "r²SCAN", "program": "dft", "known_error": "In our tests on 21 metals, its reflectance near 633 nm missed the measured one by 4 percentage points in the median, but by 19 to 28 in copper, TiN and AuAl₂, and in an earlier test by 38 in VN."}, "notes": ["The spectrum is that of independent particles, without local fields or spin–orbit coupling. The free electrons' damping isn't calculated, but taken as 0.1 eV. The transitions between bands are smeared by 0.1 eV, and their lifetimes, which would smooth peaks and dips, are left out.", "A reflectance is a flat surface's at normal incidence, and the colour is that of its mirror reflection in daylight. They and ε are means over polarisations. The film is free-standing and has that mean ε, and the sunlight is AM1.5G. The sphere is far smaller than the wavelength, and a value for a range is a mean over photon energy. The dip is the lowest clear local minimum from 390 to 750 nm, and its place is only rough.", "The lowest plasmon is taken as the first energy at which ε₁ rises through zero with an ε₂ under 2, or under 5 if that zero is sharp. The strongest peak of energy loss can lie far higher. Over 8 eV ε₁ often grazes zero, so the plasmon can be many eV wide, and another zero could have counted. Its energy hasn't been tested against measurement."], "values": {"unscreened_plasma_energy_of_free_electrons_eV": 4.37, "least_unscreened_plasma_energy_over_polarisations_eV": 2.43, "polarisation_of_plasmon_and_onset": "across c", "lowest_plasmon_eV": 11.09, "interband_onset_eV": null, "reflectance_percent": {"450 nm": 33, "550 nm": 51, "633 nm": 58, "650 nm": 59}, "permittivity_at_633_nm": {"ε1": -4.7, "ε2": 13}, "dip_in_reflectance": {"wavelength_nm": 460, "reflectance_percent": 32}, "interband_ε2": {"0.5 eV": 24, "0.75 eV": 26, "1 eV": 27, "1.25 eV": 22, "1.5 eV": 18, "2 eV": 12, "3 eV": 9.7, "5 eV": 7.0}, "plasmonic_quality_−ε1/ε2_at_633_nm": 0.36, "colour_CIELAB": {"L*": 76, "a*": 2, "b*": 17, "C*": 18}, "sunlight_absorbed_by_an_opaque_piece_percent": 45, "daylight_through_a_10_nm_film_percent": 41, "width_of_hyperbolic_range_eV": 0.0, "absorption_of_a_small_sphere_in_water_um2_per_um3": {"400 to 700 nm": 24, "700 to 1350 nm": 5.6}, "mean_interband_ε2_from_800_to_2500_nm": 24}, "structure": {"cell": {"a": 4.549, "c": 31.205}, "sites": [["Ba", "3a", 0, 0, 0], ["Ir", "3b", 0, 0, 0.5], ["Pd", "6c", 0, 0, 0.2264], ["In", "6c", 0, 0, 0.1359], ["In", "6c", 0, 0, 0.4095]], "relaxed_in": "r²SCAN", "starting_structure": "a calculated one from the Alexandria database"}, "ground_state": {"method": "r²SCAN", "program": "dft", "energy_above_hull_meV_per_atom": 54, "magnetic_order": "none"}, "notes_on_the_results": {"notes": ["The free electrons' plasma energy is 4.37 eV (5.1 across c and 2.4 along c). The plasmon is given for light polarised across c, where the crystal conducts best. That polarisation's ε₁ first rises through zero at 2.60 eV, but with an ε₂ of 6.1 that is too damped to count as a plasmon. The lowest zero that is sharp, or has little loss, is the plasmon at 11.09 eV.", "Up to 8 eV, the mean ε₂ of the transitions between bands has local peaks of 28 at 1.0 eV and 9.7 at 3.0 eV. For light polarised across c, the ε₂ of the transitions between bands is already over 1 at 0.3 eV, the lowest energy that is looked at, so no onset is given. A clear window, in which it stays under 1 just above the plasmon, is looked for only where the plasmon lies under 5 eV.", "At 633 nm, depending on the polarisation, it reflects 61% across c and 52% along c, a contrast of 9 points.", "Between 0.5 and 5 eV, a small sphere of it in water absorbs with its most prominent peak at 2.46 eV, where its cross-section for each volume is 33 μm² per μm³ and ε is −2.0 + 6.5i for the polarisation that absorbs most. By 5 eV that cross-section has risen further, to 72. The sphere's plasmon needs ε₁ near −3.5 and a small ε₂.", "From 0.59 eV to 1.95 eV, ε₁ is negative for one polarisation and positive for another, and that is the widest of several such stretches. But to count as hyperbolic it has to be larger in size than ε₂ in both, and no such range is 0.05 eV wide. Within that stretch it comes nearest at 1.36 eV, where ε is −15 + 20i across c and 12 + 17i along c."]}, "run_times": {"this_property": ["r²SCAN single point with independent-particle optics (8 atoms, 392 k-points, 132 bands, k·p interpolation between the k-points): 1.7 min on 4 vCPUs (AMD EPYC)."]}}